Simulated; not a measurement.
{"film": "hydrogenated amorphous silicon, with 10% H", "gas": "Kr", "method": "Plane-wave PAW DFT in VASP 6.6.1, at Γ, in fixed periodic cells with one neutral molecule or atom of the gas. The learned potential PET-MAD-S 1.6, with D3, proposed the sites and paths, and chose the optimiser's steps. Any structure here was then relaxed on r²SCAN+rVV10's own forces, with a cutoff of 400 eV and VASP's standard PAW datasets for most non-metals. Those settings also gave the vibrations, and leave multiple bonds such as N₂'s about 1% too long. Energies are single points at those structures, with more accurate datasets and a cutoff of 600 eV, in r²SCAN+rVV10, rev-vdW-DF2, PBE0-D3(BJ) and r²SCAN. The last lacks long-range dispersion, and any of them may prefer another site or path than the first's. Spin is assumed to be absent. Energies have no zero-point or thermal term, unless they say so.", "cells": "The film is modelled by 6 periodic cells, with no surface, which were chosen from 20 for a low energy, a wide gap and few dangling bonds. First learned NEP potentials quenched them from the melt at a median of about 20 K/ps and a chosen density, with springs against gas molecules, and the learned PET-MAD-S 1.6 annealed those. r²SCAN, in an earlier build of our DFT code, then aged each by keeping whichever of over 100 local disturbances lowered it, and r²SCAN+rVV10 relaxed it to zero stress. This case tried 5 of them, with their atoms relaxed again in VASP.", "check_against_measurements": "This case has no verdict of its own. r²SCAN+rVV10's medians, with zero-point energy, were compared with measurements by marks that were set beforehand. Plain, melt-quenched amorphous SiO₂ passes, against silica glass. For He, Ne, H₂, O₂, Ar and N₂ the barriers to diffusion are off by 0.11 eV (14%) on average, and the permeabilities, at 200 to 1,000 °C, by a factor of 5. With Kr too, the permeabilities' activation energies are off by 0.16 eV (19%). Ar's barriers are too high, and O₂'s and N₂'s too low. SiO₂ of ordinary density that was built by bond switching is too open: its permeabilities are about 30 times too high, and their activation energies just miss their mark of 25%. A looser set of four barriers to diffusion, whose real films may differ from these cells, is off by 44%, and misses its mark of 35%. He's in amorphous ZrSiO₄ is within 1%, and water's is too low by under 10% in SiO₂ and by about a quarter in porous SiCOH, but H₂'s in hydrogenated carbon is six times too high. Against membranes that probably have pores or defects, with no mark, the activation energies of He and H₂ in SiC:H are six to eight times too high, and in the most methylated SiCOH, He's is about 20% too high and CO₂'s a third of the measured one. So a deposited film may pass a gas far more easily than these cells do.", "known_errors": "These are of the barrier to permeation in r²SCAN+rVV10, with percentages of the values' mean size. A case's cells scatter by 0.42 eV (37%) on average, as a standard deviation, so a median of five is itself rough. In cells of 22 films, nearly all of light elements, eight k-points or single points in a second code (our DFT code) each moved it by under 0.01 eV (under 1%) on average. Relaxing at the final settings moved it by 0.02 eV (1%), mostly through one cell that fell by a fifth. In the learned potential, eight copies of the cell with one molecule lowered it by 0.04 eV (3%) on average, and by up to 0.12 eV, in the 20 that converged. A harder search from another seed gave the same value, to 0.03 eV, in 24 of 28 cells, a lower one in two, a higher one in one, and no path in one. ", "film_alone": {"atoms_in_a_cell": {"H": 12, "Si": 108}, "density_g_per_cm3": 2.16, "median_gap_at_Γ_eV": {"r²SCAN+rVV10": 1.17, "rev-vdW-DF2": 1.01, "PBE0-D3(BJ)": 2.23, "r²SCAN": 1.18}}, "definitions": "A cell's path is the lowest that was found on which the gas can go on without end, in any one direction, through the periodic film. A window is a narrow place between two voids, and a top is a maximum of the energy along a path. The barrier to permeation is the highest top's energy minus the free gas's, and is negative where the whole path lies below that. The barrier to diffusion is that top's energy minus the cell's lowest site's, for a gas that has come to equilibrium among the sites. The gas has to stay whole, with no new covalent bond, though it may bind to a metal's ion, and H₂O, NH₃, HF and H₂ to any cation. Nothing here includes pinholes, cracks, grain boundaries, pores wider than a cell or transport after a reaction, any of which can carry far more in a real film. The potential searched the windows, dropping any hop in which the gas reacts, and it alone shows that a path joins up. DFT converged those of its tops that could be the highest, and their rivals, and then relaxed to both sides of the highest. A ring is a loop of the film's bonds at that top. The gas is followed in straight lines from the top to the minima on both sides, and may cross the smallest ring well before or after the top, which counts only if that ring is still whole. A larger ring is also named if one was found around the gas at the top. A top's lowest vibration is taken for the one along the path, and is left out. The gas's vibrations are harmonic, with the film held. One whose force constant is negative or under 0.05 eV/Å² is listed as soft, and is raised to that wherever it's used. The film's strain energy is that of its atoms as they stand, with the gas taken away, minus the relaxed film's. Two of the film's atoms count as bonded up to 0.33 Å beyond their covalent radii's sum, but not a metal to a metal, Si or Ge, nor two cations that only share an edge. A bond is listed as broken or made only if their distance also changes by more than 0.5 Å.", "cells_with_a_value": 5, "doubts": ["Some of these results are doubtful; see the notes after them."], "median_barrier_to_permeation_eV": {"r²SCAN+rVV10": 4.9, "rev-vdW-DF2": 4.44, "PBE0-D3(BJ)": 4.5, "r²SCAN": 5.18}, "methods_with_dispersion_agree_on_that": {"on_the_sign": true, "spread_eV": 0.46, "as_a_percent_of_r²SCAN+rVV10's": 9}, "median_barrier_to_diffusion_eV": {"r²SCAN+rVV10": 5.14, "rev-vdW-DF2": 4.69, "PBE0-D3(BJ)": 4.78, "r²SCAN": 5.13}, "r²SCAN+rVV10's_medians_with_the_gas's_zero-point_energy_eV": {"permeation": 4.92, "diffusion": 5.15}, "rough_permeability": {"about": "By transition-state theory at each cell's highest top alone: (kT/h) × (q_top/q_gas) × exp(−E/kT) × L²/(3V) ÷ RT. E is the barrier to permeation with no zero-point energy, L the path's repeat and V the cell's volume. q_top is the partition function of the gas's vibrations there, less the lowest, and q_gas the free ideal gas's in a unit volume, both from the bottoms of their wells. Every method takes r²SCAN+rVV10's vibrations. For a dilute gas, the flux through a film is this times the difference in pressure, divided by the thickness. It leaves out other paths and tops, tunnelling, the film's own motion and any change in the film on heating. It's therefore uncertain by a power of ten at best, and by many where the barrier is high, the film is cold or the cells differ.", "median_log10_of_mol_per_m_s_Pa": {"25 °C": {"r²SCAN+rVV10": -97.8, "rev-vdW-DF2": -89.9, "PBE0-D3(BJ)": -91.0, "r²SCAN": -102.5}, "200 °C": {"r²SCAN+rVV10": -67.0, "rev-vdW-DF2": -62.0, "PBE0-D3(BJ)": -62.7, "r²SCAN": -70.0}, "400 °C": {"r²SCAN+rVV10": -51.4, "rev-vdW-DF2": -47.9, "PBE0-D3(BJ)": -48.4, "r²SCAN": -53.5}}, "r²SCAN+rVV10's_in_each_cell": {"25 °C": [-115.2, -77.4, -97.8, -56.7, -107.9], "200 °C": [-77.9, -54.1, -67.0, -41.1, -73.4], "400 °C": [-59.0, -42.4, -51.4, -33.1, -55.9]}}, "by_cell": {"cell 1": {"search": "The potential tried 70 windows and relaxed 113 hops among 69 sites, in 54,653 force calls. The path repeats after 18.3 Å. DFT was run at 3 of its 19 tops, and at 6 of rival paths.", "highest_top": {"energy_above_the_free_gas_eV": {"r²SCAN+rVV10": 5.95, "rev-vdW-DF2": 5.47, "PBE0-D3(BJ)": 5.64, "r²SCAN": 6.24}, "r²SCAN+rVV10": {"it_is": "a converged saddle", "zero-point_energy_above_the_free_gas's_eV": 0.02, "gas's_wavenumbers_per_cm": [150, 210], "nearest_contacts_Å": "Kr···H 2.54, Kr···Si 2.68, Kr···Si 2.80, Kr···Si 2.82, Kr···Si 2.93, Kr···Si 3.04", "gas's_Bader_charge": -0.08, "from_its_centre_to_the_untouched_film's_nearest_atom_Å": 1.65, "film's_largest_move_Å": "H 1.89", "film's_strain_energy_eV": 3.41, "part_of_that_which_stays_once_the_film_is_relaxed_without_the_gas_eV": 2.05, "film's_bonds_changed": {"broken": {"Si–Si": 4}, "made": {"Si–Si": 5}}, "film's_atoms_within_4_Å_of_that_centre": "H 1.80 -1.74 -0.46; Si -1.22 -1.15 2.09; Si 1.46 0.65 -2.31; Si -0.77 1.81 -2.02; Si 0.77 -0.09 2.82; Si 1.60 -1.70 -1.95; Si -2.99 -0.13 0.79; Si -2.78 0.50 -1.54; Si 2.66 0.88 1.60; Si 3.31 0.64 -0.75; Si -0.90 3.64 -0.42; Si -1.16 -3.38 1.77"}}, "barrier_to_diffusion_eV": {"r²SCAN+rVV10": 5.76, "rev-vdW-DF2": 5.28, "PBE0-D3(BJ)": 5.56, "r²SCAN": 5.77}, "the_step_across_that_top_in_r²SCAN+rVV10": {"gas's_move_Å": 2.9, "film's_largest_move_Å": 0.9, "smallest_ring_found_that_the_gas_passes_through": "Si₈", "top_above_the_minima_on_its_two_sides,_at_the_relaxations'_settings_eV": [0.99, 0.38]}}, "cell 2": {"search": "The potential tried 73 windows and relaxed 24 hops among 50 sites, in 16,858 force calls. The path repeats after 13.0 Å. DFT was run at 2 of its 4 tops, and at 1 of rival paths.", "highest_top": {"energy_above_the_free_gas_eV": {"r²SCAN+rVV10": 3.7, "rev-vdW-DF2": 3.46, "PBE0-D3(BJ)": 3.36, "r²SCAN": 3.98}, "r²SCAN+rVV10": {"it_is": "a converged saddle", "zero-point_energy_above_the_free_gas's_eV": 0.02, "gas's_wavenumbers_per_cm": [130, 190], "nearest_contacts_Å": "Kr···H 2.38, Kr···H 2.69, Kr···Si 2.78, Kr···H 2.78, Kr···Si 2.93, Kr···Si 2.99", "gas's_Bader_charge": -0.05, "from_its_centre_to_the_untouched_film's_nearest_atom_Å": 0.69, "film's_largest_move_Å": "H 1.73", "film's_strain_energy_eV": 1.9, "film's_bonds_changed": "none", "film's_atoms_within_4_Å_of_that_centre": "H -2.29 0.47 0.46; H 0.60 -1.66 -2.03; Si -2.51 -1.03 0.61; H -0.08 0.95 -2.61; Si 2.81 -0.76 0.38; Si 0.84 2.86 -0.25; Si 2.58 1.57 0.68; Si 1.94 -1.98 -1.47; H -0.32 -3.12 -0.62; Si -1.08 -2.95 0.65; Si 0.70 2.21 -2.52; Si -1.48 3.25 0.48; Si 2.10 -1.74 2.37; Si -3.56 -0.99 -1.45"}}, "barrier_to_diffusion_eV": {"r²SCAN+rVV10": 2.81, "rev-vdW-DF2": 2.69, "PBE0-D3(BJ)": 2.68, "r²SCAN": 2.78}, "the_step_across_that_top_in_r²SCAN+rVV10": {"gas's_move_Å": 6.3, "film's_largest_move_Å": 2.2, "smallest_ring_found_that_the_gas_passes_through": "Si₉", "larger_ring_found_around_the_gas_at_the_top": "Si₁₁", "top_above_the_minima_on_its_two_sides,_at_the_relaxations'_settings_eV": [2.81, 1.21]}}, "cell 3": {"search": "The potential tried 72 windows and relaxed 96 hops among 68 sites, in 43,588 force calls. The path repeats after 13.2 Å. DFT was run at 2 of its 4 tops, and at 7 of rival paths.", "highest_top": {"energy_above_the_free_gas_eV": {"r²SCAN+rVV10": 4.9, "rev-vdW-DF2": 4.44, "PBE0-D3(BJ)": 4.5, "r²SCAN": 5.18}, "r²SCAN+rVV10": {"it_is": "a converged saddle", "zero-point_energy_above_the_free_gas's_eV": 0.02, "gas's_wavenumbers_per_cm": [140, 180], "nearest_contacts_Å": "Kr···H 2.46, Kr···Si 2.75, Kr···Si 2.81, Kr···Si 2.91, Kr···Si 2.95, Kr···Si 3.09", "gas's_Bader_charge": -0.06, "from_its_centre_to_the_untouched_film's_nearest_atom_Å": 1.74, "film's_largest_move_Å": "H 2.13", "film's_strain_energy_eV": 2.75, "film's_bonds_changed": {"broken": {"Si–H": 1, "Si–Si": 1}, "made": {"Si–H": 1}}, "film's_atoms_within_4_Å_of_that_centre": "H 1.41 1.14 -1.66; Si 2.71 -0.12 0.48; Si 1.30 0.04 2.50; Si -1.56 -1.63 -1.84; Si -2.77 0.37 -0.96; Si -0.82 1.36 2.66; Si 1.35 0.31 -2.89; Si 0.86 -2.03 -2.34; Si -2.76 0.86 1.40; Si -1.63 2.20 -1.96; H -1.48 -0.73 -3.05; H 1.22 3.57 -1.16"}}, "barrier_to_diffusion_eV": {"r²SCAN+rVV10": 5.14, "rev-vdW-DF2": 4.69, "PBE0-D3(BJ)": 4.78, "r²SCAN": 5.13}, "the_step_across_that_top_in_r²SCAN+rVV10": {"gas's_move_Å": 7.7, "film's_largest_move_Å": 1.9, "smallest_ring_found_that_the_gas_passes_through": "Si₁₁", "top_above_the_minima_on_its_two_sides,_at_the_relaxations'_settings_eV": [5.14, 1.28]}}, "cell 4": {"search": "The potential tried 71 windows and relaxed 8 hops among 24 sites, in 6,562 force calls. The path repeats after 13.6 Å. DFT was run at 1 of its 4 tops, and at 0 of rival paths.", "highest_top": {"energy_above_the_free_gas_eV": {"r²SCAN+rVV10": 2.48, "rev-vdW-DF2": 2.33, "PBE0-D3(BJ)": 2.23, "r²SCAN": 2.76}, "r²SCAN+rVV10": {"it_is": "a converged saddle", "zero-point_energy_above_the_free_gas's_eV": 0.02, "gas's_wavenumbers_per_cm": [120, 170], "nearest_contacts_Å": "Kr···H 2.31, Kr···H 2.34, Kr···H 2.47, Kr···H 2.64, Kr···Si 3.06, Kr···Si 3.14", "gas's_Bader_charge": -0.02, "from_its_centre_to_the_untouched_film's_nearest_atom_Å": 1.36, "film's_largest_move_Å": "H 1.04", "film's_strain_energy_eV": 1.42, "film's_bonds_changed": "none", "film's_atoms_within_4_Å_of_that_centre": "H 1.64 -0.76 -1.44; H -1.55 -1.16 1.31; H 0.30 2.12 -1.22; H 0.77 -2.52 -0.14; Si -1.30 -0.67 2.69; Si -0.21 3.13 -0.25; Si 1.75 0.00 -2.71; H -2.59 0.54 -2.10; Si 0.61 2.72 1.98; Si -1.35 1.68 2.87; Si 0.19 -3.72 -0.81"}}, "barrier_to_diffusion_eV": {"r²SCAN+rVV10": 2.17, "rev-vdW-DF2": 2.03, "PBE0-D3(BJ)": 2.03, "r²SCAN": 2.17}, "the_step_across_that_top_in_r²SCAN+rVV10": {"gas's_move_Å": 5.8, "film's_largest_move_Å": 0.4, "smallest_ring_found_that_the_gas_passes_through": "Si₁₃", "larger_ring_found_around_the_gas_at_the_top": "Si₁₆", "top_above_the_minima_on_its_two_sides,_at_the_relaxations'_settings_eV": [2.17, 1.85]}}, "cell 5": {"search": "The potential tried 74 windows and relaxed 96 hops among 65 sites, in 53,223 force calls. The path repeats after 13.1 Å. DFT was run at 6 of its 31 tops, and at 9 of rival paths.", "highest_top": {"energy_above_the_free_gas_eV": {"r²SCAN+rVV10": 5.5, "rev-vdW-DF2": 5.13, "PBE0-D3(BJ)": 5.3, "r²SCAN": 5.74}, "r²SCAN+rVV10": {"it_is": "a converged saddle", "zero-point_energy_above_the_free_gas's_eV": 0.02, "gas's_wavenumbers_per_cm": [180, 180], "nearest_contacts_Å": "Kr···Si 2.82, Kr···Si 2.87, Kr···Si 2.89, Kr···Si 2.90, Kr···Si 2.95, Kr···Si 2.99", "gas's_Bader_charge": -0.09, "from_its_centre_to_the_untouched_film's_nearest_atom_Å": 2.17, "film's_largest_move_Å": "Si 1.96", "film's_strain_energy_eV": 2.71, "part_of_that_which_stays_once_the_film_is_relaxed_without_the_gas_eV": 1.78, "film's_bonds_changed": {"broken": {"Si–Si": 7}, "made": {"Si–H": 1, "Si–Si": 8}}, "film's_atoms_within_4_Å_of_that_centre": "Si 2.06 -1.61 -1.07; Si -2.04 2.00 -0.29; Si 1.82 1.50 1.66; Si -2.55 -0.22 -1.36; Si -0.02 2.84 0.80; Si -2.03 -2.19 -0.09; Si 2.72 -0.64 1.05; Si 0.05 -2.88 -0.96; Si -1.81 0.93 3.08; Si 1.89 -2.45 2.27; Si 0.13 -3.61 1.31; Si -3.55 0.98 1.27; Si -1.88 -2.62 2.24; Si 2.42 -0.41 -3.07"}}, "barrier_to_diffusion_eV": {"r²SCAN+rVV10": 5.61, "rev-vdW-DF2": 5.26, "PBE0-D3(BJ)": 5.49, "r²SCAN": 5.57}, "the_step_across_that_top_in_r²SCAN+rVV10": {"gas's_move_Å": 3.5, "film's_largest_move_Å": 0.4, "smallest_ring_found_that_the_gas_passes_through": "Si₈", "top_above_the_minima_on_its_two_sides,_at_the_relaxations'_settings_eV": [2.28, 1.1]}}}, "notes_on_the_results": {"doubts": ["The search in cell 1 stopped at its limit, so a lower path is more likely to have been missed there.", "The search in cell 5 stopped at its limit, so a lower path is more likely to have been missed there."]}, "run_times": ["r²SCAN+rVV10 relaxation and vibrations of the free gas, in VASP (1 atoms): 47 s on 16 vCPUs (AMD EPYC).", "single points in r²SCAN+rVV10, then rev-vdW-DF2, then r²SCAN, then PBE0-D3(BJ), in VASP, 16 runs (1 to 121 atoms): 177 to 3,192 s each on 16 vCPUs (AMD EPYC, Intel Xeon).", "r²SCAN+rVV10 relaxation of the film alone, in VASP, 10 runs (120 atoms): 241 to 1,530 s each on 16 vCPUs (AMD EPYC, Intel Xeon).", "the search for sites and paths with the learned potential PET-MAD-S 1.6, 5 runs (121 atoms): 1,267 to 11,509 s each on 16 vCPUs (AMD EPYC).", "r²SCAN+rVV10 relaxation of the gas at a site, in VASP, 12 runs (121 atoms): 259 to 1,759 s each on 16 vCPUs (AMD EPYC, Intel Xeon).", "r²SCAN+rVV10 search for the saddle at a top, in VASP, 37 runs (121 atoms): 613 to 5,527 s each on 16 vCPUs (AMD EPYC, Intel Xeon).", "r²SCAN+rVV10 relaxations from both sides of the highest top, in VASP, 5 runs (121 atoms): 1,479 to 5,183 s each on 16 vCPUs (AMD EPYC, Intel Xeon).", "single points in r²SCAN+rVV10, in VASP, 10 runs (120 atoms): 337 to 580 s each on 16 vCPUs (AMD EPYC, Intel Xeon).", "r²SCAN+rVV10 vibrations of the gas in the held film, in VASP, 10 runs (121 atoms): 562 to 1,717 s each on 16 vCPUs (AMD EPYC, Intel Xeon)."]}